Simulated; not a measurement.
{"formula": "Sc6As2P3S", "space_group": "C2/m", "property": "electric field gradients and quadrupole couplings", "method": {"name": "r²SCAN", "program": "dft", "known_error": "In our tests on 74 crystals, 83 quadrupole couplings of various elements lay typically 10% from the measured ones, and within 25% four times in five, though small ones can be far off."}, "notes": ["The gradients are for atoms at rest. Vzz is the tensor's principal value of largest size. A coupling is the size of eQVzz/h, for the isotope's tabulated quadrupole moment Q (Stone, IAEA, INDC(NDS)-0833, 2021). A site's number counts its element's sites in the structure's order."], "caution": "Some of these results are doubtful; see the notes after them.", "structure": {"cell": {"a": 16.498, "b": 3.784, "c": 7.583, "beta": 103.33}, "sites": [["Sc", "4i", 0.1648, 0, 0.0875], ["Sc", "4i", 0.1677, 0, 0.5784], ["Sc", "4i", 0.4981, 0, 0.755], ["As", "4i", 0.3343, 0, 0.1686], ["P", "2a", 0, 0, 0], ["P", "4i", 0.334, 0, 0.6657], ["S", "2c", 0, 0, 0.5]], "relaxed_in": "r²SCAN", "starting_structure": "a calculated one from the Alexandria database"}, "values": {"sites": {"Sc1": {"Vzz_1e21_V_per_m2": 0.06, "asymmetry": 0.45, "isotope": "45Sc", "quadrupole_coupling_size_MHz": 0.304, "highest_NQR_line_MHz": 0.064}, "Sc2": {"Vzz_1e21_V_per_m2": 1.78, "asymmetry": 0.02, "isotope": "45Sc", "quadrupole_coupling_size_MHz": 9.49, "highest_NQR_line_MHz": 2.03}, "Sc3": {"Vzz_1e21_V_per_m2": -1.99, "asymmetry": 0.1, "isotope": "45Sc", "quadrupole_coupling_size_MHz": 10.6, "highest_NQR_line_MHz": 2.27}, "As": {"Vzz_1e21_V_per_m2": 0.24, "asymmetry": 0.63, "Vzz_axis": "along a (towards a neighbouring Sc)", "isotope": "75As", "quadrupole_coupling_size_MHz": 1.83, "highest_NQR_line_MHz": 0.976}, "P1": {"Vzz_1e21_V_per_m2": -0.19, "asymmetry": 0.69}, "P2": {"Vzz_1e21_V_per_m2": -0.11, "asymmetry": 0.26}, "S": {"Vzz_1e21_V_per_m2": -0.8, "asymmetry": 0.17, "isotope": "33S", "quadrupole_coupling_size_MHz": 1.34, "highest_NQR_line_MHz": 0.674}}}, "ground_state": {"method": "r²SCAN", "program": "dft", "energy_above_hull_meV_per_atom": 6, "magnetic_order": "none"}, "notes_on_the_results": {"notes": ["At As, a coarser mesh of k-points changes the gradient by 16%.", "By Löwdin's projections, As's p orbital along the axis of Vzz holds 1.38 electrons, and the two across it 1.39 each on average. These counts move charge from anions to cations, so they compare only between sites with like neighbours, and to about 0.03 electron. In our tests an imbalance of under 0.2 electron followed the gradient poorly.", "At Sc1, Sc2, Sc3, P1, P2 and S, a coarser mesh of k-points may change the gradient by up to a quarter, or by 0.04 × 10²¹ V/m² where it is small."]}, "run_times": {"this_property": ["r²SCAN single point with electric field gradients, 2 runs (12 atoms): 13 s (450 k-points) and 21 s (972 k-points) on 16 vCPUs (AMD EPYC).", "r²SCAN single point (12 atoms, 450 k-points): 20 s on 16 vCPUs (AMD EPYC).", "Together these used 14 vCPU-minutes."]}}